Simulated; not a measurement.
{"material": "amorphous As₂₅In₅Se₇₀", "family": "selector and phase-change alloys", "design": {"base": "Se", "second": "As", "second_percent": 25, "third": "In", "third_percent": 5, "fourth": null, "fourth_percent": 0}, "nominal_atomic_percent": {"As": 25.0, "In": 5.0, "Se": 70.0}, "method": "One cell of this glass, which learned potentials quenched from the melt and DFT then relaxed. One cell's values scatter about the glass's. The melts were cooled under a load, which was chosen to bring six trial glasses near their measured densities. So fast a quench leaves more disorder than a real glass has, and the composition may really crystallise or unmix. VASP then calculated the cells in r²SCAN+rVV10 at one k-point, without spin. A cell counts as relaxed if no force is over 0.15 eV/Å. A learned potential proposes how the ions follow a strain or a field, and directions in which it slides are pinned. That can leave one cell's modulus a fifth too high. The moduli are Voigt's averages, an upper bound. Neighbours are counted within 0.4 Å of the sum of their covalent radii but not across four-membered rings, and their means are over the atoms. The mean bond length averages each kind of bond's median. The formation energy is from the elements' crystals and molecules, whose runs had their own cutoff and k-meshes, with no correction. The electrons' responses are plain r²SCAN's. The spectrum is of independent electrons on a finer mesh, with the empty bands raised by HSE06's shift. Tauc's line is fitted where α is 100,000 to 400,000 per cm. The index is at 1550 nm, from that spectrum alone. The index leaves out the defects' absorption, below the Tauc gap or under 0.25 eV in r²SCAN. A nearly gapless cell's index can be a fifth from the others'.", "check_against_measurements": {"summary": "Against measurements on chalcogenide films and glasses, this method's mean error, and its root-mean-square error in a change, were: density 3% low and 4% (32 cases, and 1 with no value); Young's modulus 14% low and 20% (32 cases); index 7% high and 11% (18 cases); dielectric constant κ 4% high and 24% (8 cases, and 2 with no value); Tauc gap 22% low and 29% (27 cases). Over amorphous materials of all sorts, they were 1% high and 2% for 50 bond lengths, and 1% high and 13% for 53 coordination numbers. Between like materials the Tauc gap did no better than predicting no change. There were too few cases to judge dielectric constant κ. No formation energy or thermal conductivity was compared.", "properties": {"density": {"bar": "met", "least_change_taken_as_resolved": "10%"}, "Young's modulus": {"bar": "missed, with an error in a change of 20%, against a bar of 13% and 44% for predicting no change", "least_change_taken_as_resolved": "22%"}, "refractive index": {"bar": "missed, with an error in a change of 11%, against a bar of 3.5% and 22% for predicting no change", "least_change_taken_as_resolved": "13%"}, "mean bond length": {"bar": "missed, with an error in a change of 2.7% among films, against a bar of 2% and 22% for predicting no change", "least_change_taken_as_resolved": "4%"}, "mean coordination number": {"bar": "missed, with an error in a change of 13% (15% among films), against a bar of 10% and 69% for predicting no change", "least_change_taken_as_resolved": "17%"}}, "failed": {"Tauc gap, between like materials": "an error in a change of 29%, against a bar of 9% and 24% for predicting no change"}}, "atoms_in_the_cell": {"As": 25, "In": 5, "Se": 70}, "density_g_per_cm3": 4.639, "youngs_modulus_gpa": 17.85, "mean_coordination": 2.44, "mean_bond_length_angstrom": 2.465, "formation_energy_ev_per_atom": -0.071, "refractive_index": 2.983, "tauc_gap_ev": 1.41, "bulk_modulus_gpa": 14.653, "shear_modulus_gpa": 6.881, "electronic_dielectric_constant": 8.456, "hse06_gap_between_levels_at_gamma_ev": 1.637, "failures": [], "structure_from_the_learned_potential": {"cubic_cell_side_angstrom": 14.276, "positions_angstrom": {"As": [[4.003, 12.74, 4.062], [2.739, 8.459, 11.594], [10.164, 4.322, 0.557], [4.476, 14.115, 10.454], [7.859, 2.675, 3.205], [13.614, 11.658, 1.103], [0.415, 2.689, 5.367], [12.624, 14.118, 6.783], [7.172, 5.086, 5.366], [11.466, 2.56, 10.353], [4.535, 10.774, 9.59], [3.152, 5.627, 6.513], [4.936, 2.971, 13.326], [1.628, 2.56, 0.092], [13.239, 11.179, 8.338], [9.664, 1.179, 13.081], [10.152, 6.07, 10.097], [6.863, 11.313, 1.862], [13.204, 7.105, 2.671], [0.806, 13.674, 3.454], [8.23, 7.232, 7.706], [3.558, 2.338, 6.969], [2.081, 7.269, 0.786], [13.558, 8.897, 13.229], [8.029, 8.626, 13.417]], "In": [[6.079, 0.524, 1.127], [9.628, 13.882, 9.799], [4.969, 5.578, 10.145], [11.731, 2.549, 3.429], [7.173, 11.751, 11.951]], "Se": [[0.029, 2.172, 3.011], [0.823, 8.619, 2.335], [10.75, 4.855, 2.831], [10.178, 0.555, 4.042], [4.518, 9.424, 4.739], [8.414, 3.011, 5.548], [10.369, 7.962, 8.592], [9.551, 11.333, 13.131], [2.799, 9.224, 13.904], [12.133, 4.821, 9.546], [4.068, 12.027, 11.64], [5.749, 2.345, 8.081], [6.171, 9.761, 6.337], [8.113, 13.154, 1.015], [7.049, 2.848, 0.117], [1.876, 9.704, 6.842], [0.843, 1.022, 11.274], [14.251, 4.27, 0.657], [4.611, 12.212, 1.726], [1.949, 11.575, 4.207], [10.273, 1.719, 8.437], [11.304, 14.195, 11.903], [5.995, 1.22, 3.625], [5.397, 8.38, 2.756], [2.331, 4.04, 8.146], [7.439, 14.199, 11.245], [13.024, 5.889, 6.509], [1.453, 7.794, 8.181], [10.667, 9.564, 1.645], [11.581, 13.014, 1.034], [0.342, 8.524, 11.136], [4.935, 6.695, 7.787], [8.969, 7.89, 1.22], [8.89, 6.79, 5.445], [11.694, 8.783, 3.585], [3.002, 6.107, 11.791], [13.0, 13.454, 9.097], [10.714, 10.505, 11.262], [2.233, 0.355, 9.542], [7.214, 5.954, 11.486], [9.506, 3.142, 11.661], [13.433, 4.785, 12.748], [6.218, 10.201, 14.032], [12.449, 3.139, 5.976], [0.657, 0.448, 6.341], [6.461, 6.777, 13.563], [13.373, 7.816, 7.978], [8.439, 5.009, 8.697], [4.14, 3.822, 5.16], [4.215, 0.688, 13.571], [11.358, 2.27, 0.402], [2.916, 0.575, 3.521], [5.224, 2.957, 10.266], [13.676, 11.278, 13.036], [6.666, 9.89, 10.183], [4.935, 12.917, 8.412], [1.054, 13.305, 1.037], [0.124, 6.546, 4.716], [3.518, 3.8, 0.885], [11.365, 12.939, 3.399], [3.998, 6.604, 2.241], [9.608, 11.558, 8.516], [9.344, 11.791, 6.189], [6.93, 4.911, 2.986], [12.788, 11.766, 6.038], [7.065, 11.926, 5.733], [11.369, 8.431, 12.091], [11.673, 5.978, 13.705], [1.392, 11.45, 8.298], [1.692, 3.119, 11.988]]}}, "structure_relaxed_by_dft": {"cubic_cell_side_angstrom": 14.186, "positions_angstrom": {"As": [[3.581, 12.452, 4.217], [2.882, 8.441, 11.323], [10.199, 4.067, 0.837], [3.985, 14.154, 10.651], [8.104, 2.327, 3.251], [13.683, 11.69, 0.779], [0.846, 2.494, 5.745], [12.22, 14.005, 6.948], [7.613, 4.871, 5.37], [11.028, 2.44, 10.726], [4.385, 10.906, 9.533], [3.506, 5.77, 6.124], [4.764, 2.665, 13.175], [1.477, 2.914, 14.172], [13.042, 11.057, 8.494], [8.557, 1.024, 13.129], [10.052, 6.152, 10.122], [6.928, 11.161, 2.066], [12.724, 6.792, 2.234], [0.649, 13.903, 3.243], [8.39, 7.48, 7.574], [3.978, 2.467, 6.81], [2.614, 7.128, 0.659], [13.674, 9.056, 12.816], [7.962, 8.133, 13.561]], "In": [[5.697, 0.308, 1.56], [9.338, 13.752, 9.674], [4.935, 5.449, 9.764], [12.324, 2.511, 2.955], [6.764, 11.758, 12.073]], "Se": [[0.641, 2.893, 3.343], [1.279, 8.448, 2.188], [11.156, 4.981, 3.087], [10.994, 0.581, 4.187], [4.198, 9.276, 4.82], [9.091, 2.858, 5.382], [10.677, 7.865, 8.498], [9.603, 11.49, 12.497], [2.883, 9.207, 13.628], [11.926, 4.533, 9.931], [3.864, 11.909, 11.728], [6.186, 2.617, 7.81], [5.794, 9.969, 6.358], [7.966, 13.122, 1.146], [6.833, 2.575, 0.241], [1.258, 9.573, 6.541], [0.477, 1.217, 11.187], [0.251, 4.941, 0.544], [4.577, 11.927, 1.981], [1.397, 11.606, 3.781], [9.929, 1.86, 8.66], [10.61, 13.599, 12.074], [6.198, 1.046, 4.029], [5.669, 8.384, 3.123], [2.755, 4.314, 7.924], [7.107, 0.111, 11.348], [13.063, 5.606, 6.296], [1.759, 7.636, 7.845], [10.187, 9.431, 1.673], [11.364, 12.395, 1.086], [0.489, 8.648, 10.705], [5.294, 6.738, 7.469], [8.649, 7.541, 1.583], [8.931, 6.893, 5.297], [11.639, 8.696, 3.351], [3.035, 6.083, 11.517], [12.558, 13.265, 9.303], [10.364, 10.01, 10.671], [1.886, 0.307, 9.537], [7.149, 6.145, 11.133], [9.095, 3.141, 12.043], [13.093, 4.904, 12.692], [6.358, 10.055, 14.12], [12.967, 3.292, 6.679], [0.384, 0.188, 6.313], [6.293, 6.497, 13.341], [13.864, 6.631, 8.285], [8.423, 5.241, 8.532], [4.43, 3.848, 4.895], [3.931, 0.508, 13.775], [11.612, 2.204, 0.453], [2.921, 0.525, 3.638], [5.447, 2.855, 10.022], [13.673, 11.434, 12.579], [6.42, 9.884, 10.258], [4.921, 13.147, 8.638], [0.664, 13.756, 0.774], [0.432, 6.87, 3.752], [3.584, 3.839, 0.749], [11.812, 12.68, 3.38], [4.533, 6.594, 2.183], [8.599, 11.597, 8.417], [8.892, 11.849, 6.069], [7.334, 4.63, 2.98], [12.163, 11.645, 6.308], [6.629, 12.12, 5.489], [11.382, 8.49, 12.14], [11.139, 5.818, 13.612], [1.225, 11.39, 8.004], [1.542, 3.28, 11.727]]}}, "run_times": ["melt and quench on a learned NEP in LAMMPS, and an anneal on PET-MAD-S 1.6, 6 runs (100 atoms): 1,077 to 1,416 s each on 4 vCPUs (AMD EPYC).", "r²SCAN+rVV10 relaxation in VASP, 6 runs (100 atoms): 458 to 2,667 s each on 16 vCPUs (AMD EPYC, Intel Xeon).", "r²SCAN response to a field in VASP, with no result, 3 runs: 102 to 257 s each on 16 vCPUs (AMD EPYC).", "r²SCAN+rVV10 elastic constants in VASP, 6 runs (100 atoms): 672 to 1,582 s each on 16 vCPUs (AMD EPYC, Intel Xeon).", "HSE06 levels in VASP, 4 runs (100 atoms): 213 to 407 s each on 16 vCPUs (AMD EPYC).", "r²SCAN optical spectrum in VASP, 4 runs (100 atoms): 475 to 1,407 s each on 16 vCPUs (AMD EPYC, Intel Xeon).", "r²SCAN response to a field in VASP (100 atoms): 1,444 s on 16 vCPUs (AMD EPYC).", "r²SCAN+rVV10 force constants in VASP (100 atoms): 468 s on 16 vCPUs (Intel Xeon)."]}